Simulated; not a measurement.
{"formula": "Ni8PtP2", "space_group": "Cm", "property": "electric field gradients and quadrupole couplings", "method": {"name": "r²SCAN", "program": "our DFT code", "known_error": "In our tests on 74 crystals, 83 quadrupole couplings of various elements lay typically 10% from the measured ones, and within 25% four times in five, though small ones can be far off."}, "notes": ["The gradients are for atoms at rest. Vzz is the tensor's principal value of largest size. A coupling is the size of eQVzz/h, for the isotope's tabulated quadrupole moment Q (Stone, IAEA, INDC(NDS)-0833, 2021). A site's number counts its element's sites in the structure's order.", "Spin–orbit coupling is left out, which can move the gradients at and beside Pt. In our tests it moved some heavy elements' by next to nothing, and Bi's in Bi₂Se₃ by over half."], "caution": "Some of these results are doubtful; see the notes after them.", "values": {"sites": {"Ni1": {"Vzz_1e21_V_per_m2": 3.21, "asymmetry": 0.66, "Vzz_axis": "along b", "isotope": "61Ni", "quadrupole_coupling_size_MHz": 12.6, "highest_NQR_line_MHz": 6.74}, "Ni2": {"Vzz_1e21_V_per_m2": 2.68, "asymmetry": 0.94, "Vzz_axis": "along b", "isotope": "61Ni", "quadrupole_coupling_size_MHz": 10.5, "highest_NQR_line_MHz": 5.97}, "Ni3": {"Vzz_1e21_V_per_m2": 3.23, "asymmetry": 0.15, "Vzz_axis": "at 19° to its shortest bond (to P)", "isotope": "61Ni", "quadrupole_coupling_size_MHz": 12.7, "highest_NQR_line_MHz": 6.36}, "Ni4": {"Vzz_1e21_V_per_m2": 3.24, "asymmetry": 0.76, "Vzz_axis": "at 20° to its shortest bond (to P)", "isotope": "61Ni", "quadrupole_coupling_size_MHz": 12.7, "highest_NQR_line_MHz": 6.94}, "Ni5": {"Vzz_1e21_V_per_m2": -2.85, "asymmetry": 0.92, "Vzz_axis": "at 76° to its shortest bond (to P)", "isotope": "61Ni", "quadrupole_coupling_size_MHz": 11.2, "highest_NQR_line_MHz": 6.32}, "Pt": {"Vzz_1e21_V_per_m2": null}, "P": {"Vzz_1e21_V_per_m2": 3.03, "asymmetry": 0.51}}}, "structure": {"cell": {"a": 6.031, "b": 11.584, "c": 4.254, "beta": 123.49}, "sites": [["Ni", "2a", 0, 0, 0], ["Ni", "2a", 0.2155, 0, 0.6766], ["Ni", "4b", 0.0916, 0.3844, 0.7249], ["Ni", "4b", 0.4004, 0.1955, 0.0711], ["Ni", "4b", 0.4208, 0.3168, 0.5808], ["Pt", "2a", 0.6755, 0, 0.2823], ["P", "4b", 0.1694, 0.1578, 0.3407]], "relaxed_in": "r²SCAN", "starting_structure": "a calculated one from the Alexandria database"}, "ground_state": {"method": "r²SCAN", "program": "our DFT code", "energy_above_hull_meV_per_atom": 107, "magnetic_order": "none"}, "notes_on_the_results": {"notes": ["In 10²¹ V/m², Vzz comes out as +8.03 (asymmetry 0.76) at Pt. That isn't given as a value, since it's what is left of large parts that cancel, on which our codes have disagreed.", "By Löwdin's projections, Ni1's d orbitals hold 8.88 electrons, and dxy + dx²−y² − (dxz + dyz)/2 − dz² is +0.10, with z along the axis of Vzz; Ni3's d orbitals hold 8.88 electrons, and dxy + dx²−y² − (dxz + dyz)/2 − dz² is +0.10, with z along the axis of Vzz; Ni4's d orbitals hold 8.90 electrons, and dxy + dx²−y² − (dxz + dyz)/2 − dz² is +0.09, with z along the axis of Vzz. These counts move charge from anions to cations, so they compare only between sites with like neighbours, and to about 0.03 electron. A positive imbalance makes Vzz more positive, but uneven p orbitals, which aren't counted, often outweigh it.", "The gradient at Ni1, Ni2, Ni3, Ni4 and Ni5 is less sure than the known error says. In our repeats of gradients over 0.3 × 10²¹ V/m² that passed our other checks, our DFT code's and VASP's sizes differed by over a quarter at 17 of 48 sites of Ni and 12 of 44 of Ir, against 4% of all others.", "At P, a coarser mesh of k-points may change the gradient by up to a quarter, or by 0.04 × 10²¹ V/m² where it is small.", "Where the asymmetry is near 1, Vzz's sign and axis say little."]}, "run_times": {"this_property": ["Our DFT code, r²SCAN single point with electric field gradients, 2 runs (11 atoms): 50 s (720 k-points) and 96 s (1,620 k-points) on 16 vCPUs (AMD EPYC).", "Our DFT code, r²SCAN single point (11 atoms, 720 k-points): 79 s on 16 vCPUs (Intel Xeon).", "Together these used 60 vCPU-minutes."]}}